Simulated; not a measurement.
{"formula": "Y3Pd12Al", "space_group": "P4/mmm", "property": "relaxed structure and formation energy", "method": {"name": "r²SCAN", "program": "dft", "known_error": "On alloys and other crystals with few anions or none in our tests, it missed measured formation enthalpies by 0.05 eV per atom and volumes by 1.5% on average. Its competing phases and elements may have used any of our builds. Put on one zero, their energies agreed within 0.13 meV per atom in nine of ten, but about one magnetic run in fifty ended in another state."}, "notes": ["A learned potential took the relaxation's first steps, and DFT finished it. No distortion of lower symmetry was looked for, except any that an order of spins or orbitals brings, so the crystal may be unstable against one.", "The hull is built from a list of measured and predicted phases of these elements, in the same method. Most of those were relaxed by a learned potential and then loosely by DFT, which in a few left the potential's cell as it was.", "In our tests the cohesive energies of 22 transition metals missed by 0.4 eV per atom on average, and a compound carries its elements' errors in proportion.", "The states at the Fermi level are averaged over about 0.1 eV.", "A label such as Y1 counts that element's sites, in the structure's order.", "The formation energy is relative to hcp Y (ferromagnetic in r²SCAN, unlike the real metal; the moments lower that metal by about 40 meV per Y atom), fcc Pd (ferromagnetic in r²SCAN, unlike the real metal; the moments lower that metal by about 10 meV per Pd atom) and fcc Al.", "Our list of phases has no other structure of this formula, so none was compared."], "structure": {"cell": {"a": 4.072, "c": 15.936}, "sites": [["Y", "1a", 0, 0, 0], ["Y", "2g", 0, 0, 0.2586], ["Pd", "1c", 0.5, 0.5, 0], ["Pd", "1d", 0.5, 0.5, 0.5], ["Pd", "2h", 0.5, 0.5, 0.2584], ["Pd", "4i", 0, 0.5, 0.1291], ["Pd", "4i", 0, 0.5, 0.3892], ["Al", "1b", 0, 0, 0.5]], "relaxed_in": "r²SCAN", "before_relaxation": {"source": "a calculated one from the Alexandria database", "space_group": "P4/mmm", "cell": {"a": 4.11, "c": 16.083}, "sites": [["Y", "1a", 0, 0, 0], ["Y", "2g", 0, 0, 0.2587], ["Pd", "1c", 0.5, 0.5, 0], ["Pd", "1d", 0.5, 0.5, 0.5], ["Pd", "2h", 0.5, 0.5, 0.259], ["Pd", "4i", 0, 0.5, 0.1293], ["Pd", "4i", 0, 0.5, 0.3893], ["Al", "1b", 0, 0, 0.5]]}}, "values": {"formation_energy_eV_per_atom": -0.806, "energy_above_hull_meV_per_atom": 19, "cohesive_energy_eV_per_atom": 4.88, "band_gap_eV": 0.0, "states_at_fermi_level_per_eV_per_atom": 0.54, "unenhanced_sommerfeld_coefficient_mJ_per_K2_per_mol_of_atoms": 1.28, "density_g_per_cm3": 9.87, "volume_Å3_per_atom": 16.52, "magnetic_order": "none", "dimensions_of_bonding": 3, "is_polar": false, "nearest_neighbours_Å": {"Pd–Al": 2.69, "Pd–Pd": 2.69, "Y–Pd": 2.88}, "neighbours": {"Y1 and Y2": "12 Pd at 2.88 to 2.91 Å [cuboctahedron]", "Pd1, Pd3 and Pd4": "4 Y at 2.88 to 2.90 Å and 8 Pd at 2.88 to 2.91 Å [cuboctahedron]", "Pd2": "8 Pd at 2.69 Å and 4 Al at 2.88 Å [cuboctahedron]", "Pd5": "8 Pd (2 at 2.69, 4 at 2.88 and 2 at 2.91 Å), 2 Al at 2.69 Å and 2 Y at 2.91 Å [cuboctahedron]", "Al": "12 Pd (8 at 2.69 and 4 at 2.88 Å) [cuboctahedron]"}, "shortest_distances_of_other_pairs_Å": {"Y–Al": 3.85}, "lowest_mixture_of_other_formulas": [{"formula": "YPd3", "space_group": "Pm-3m", "share_of_atoms": 0.75, "formation_energy_eV_per_atom": -0.883, "structure_is_from": "the Materials Project"}, {"formula": "Pd13Al5", "space_group": "C2/m", "share_of_atoms": 0.188, "formation_energy_eV_per_atom": -0.714, "structure_is_by_analogy": true}, {"formula": "Pd5Al", "space_group": "Pnma", "share_of_atoms": 0.062, "formation_energy_eV_per_atom": -0.463, "structure_is_from": "the Materials Project"}], "energy_above_that_mixture_meV_per_atom": 19}, "notes_on_the_results": {"notes": ["The relaxed crystal is itself among the listed phases, one from Alexandria.", "No lower state came from starting with parallel spins."]}, "run_times": {"relaxation_and_ground_state": ["The learned potential PET-MAD, first guess at the structure, which DFT may not use (16 atoms): 13 s on 4 vCPUs (AMD EPYC).", "r²SCAN single point, 4 runs (16 atoms): from 17 s (32 k-points, spin-polarised) to 39 s (144 k-points, spin-polarised, light settings) on 4 vCPUs (Intel Xeon), summing to 1.7 min.", "r²SCAN single point (16 atoms, 768 k-points): 25 s on 16 vCPUs (Intel Xeon).", "r²SCAN relaxation (16 atoms, 243 k-points, 4 steps): 14 s on 16 vCPUs (Intel Xeon).", "r²SCAN single point with band energies (16 atoms, 196 k-points, bands at 103 k-points): 17 s on 16 vCPUs (Intel Xeon).", "Together these used 23 vCPU-minutes."]}}